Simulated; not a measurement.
{"formula": "NiAu2(NH3)2(CN)4", "space_group": "C2/c", "property": "lattice thermal conductivity", "of": {"temperature_K": 600}, "method": {"name": "the phonons' Boltzmann equation with three-phonon, four-phonon and isotope scattering but none by spins, and wave-like tunnelling between branches, on forces from r²SCAN+rVV10", "program": "The DFT code, phono3py 4.13 and FourPhonon 1.3, with our own scripts for the force constants", "known_error": "In our tests near 300 K, some in PBEsol, crystals that were too anharmonic for this method or had imaginary modes came out at 0.3 to 4 times the measured value."}, "notes": ["The forces are those of the antiferromagnetic state that was calculated, at 0 K. Heat that the spins carry is left out, and so is their scattering of phonons. That scattering would lower the lattice's part, above all where the spins are disordered. In our test at 300 K, MnF₂, MnO and MnTe, and NiO and Fe₂O₃ with a U, came out at 0.7 to 1.4 times their measured conductivities, but Cr₂O₃ at 3.4 times.", "An element's sites are numbered in the order in which the structure lists them.", "Wavevectors q are in the reciprocal axes of the conventional cell.", "The values leave out spin–orbit coupling.", "The remaining notes are on the crystal's structure and ground state.", "Without a U, the gap in r²SCAN+rVV10 of a compound with moments on an open d shell can be several times too narrow.", "With spin–orbit coupling a gap in r²SCAN+rVV10 is usually too narrow, so it needn't be nearer the real one than the gap without.", "r²SCAN+rVV10 can choose the wrong magnetic order, or give one to a crystal that really has none."], "caution": "Some of these results are doubtful; see the notes after them.", "values": {"conductivity_W_per_m_K": null}, "structure": {"cell": {"a": 17.546, "b": 10.155, "c": 6.017, "beta": 109.64}, "sites": [["Ni", "4c", 0.25, 0.25, 0], ["Au", "4a", 0, 0, 0], ["Au", "4e", 0, 0.289, 0.25], ["C", "8f", 0.0995, 0.2934, 0.5281], ["C", "8f", 0.1085, 0.0756, 0.0521], ["N", "8f", 0.1587, 0.2931, 0.6901], ["N", "8f", 0.1706, 0.1228, 0.0714], ["N", "8f", 0.2081, 0.3931, 0.1793], ["H", "8f", 0.1519, 0.4256, 0.0838], ["H", "8f", 0.2038, 0.353, 0.3294], ["H", "8f", 0.2447, 0.4733, 0.2281]], "relaxed_in": "r²SCAN+rVV10", "starting_structure": "a measured one from the Crystallography Open Database"}, "ground_state": {"method": "r²SCAN+rVV10", "program": "dft", "energy_above_hull_meV_per_atom": 177, "magnetic_order": "antiferromagnetic", "kind_of_order_is_decided_in_this_method": false}, "notes_on_the_results": {"notes": ["The conductivity isn't settled, since the calculation gives its phonons a mean width of 86.6% of their frequencies, counting none as over 100%, which is too wide for the method, whose limit is 8%. That width may be the method's error, since the crystal has stiff bonds, with phonons up to 3559 cm⁻¹, and where such bonds swing, as in a molecular ion, this method can overstate four-phonon scattering. Without four-phonon scattering, whose calculated rates are unsure once they are so high, the mean width would be 5.4%. The fitted force constants give no imaginary phonon.", "The solution itself came to 1.82 W/(m K), as a mean over directions. That and the figures below may be far off, and count as no values. In our tests, crystals that were too anharmonic mostly came out at 0.4 to 0.9 times their measured conductivities, but CuI at 4 times. The force constants were fitted to the forces in 70 randomly displaced supercells, with Born charges found by perturbation theory with PBEsol+U, on the crystal as relaxed in that, with a U of 6.2 eV on Ni.", "By direction, the solution came to 2.24 W/(m K) along a, 1.14 along b and 1.62 along c, and its principal values are 1.14, 1.40 and 2.92. The lowest lies along b.", "The heat capacity is 2.29 MJ/(m³ K). In displacements as large as classical thermal motion's, the cubic forces are 24% of the harmonic ones. The strongest bonds set that figure, which says little of a loosely held atom. Over all the modes, most of which carry little heat, the phonons' widths are on average 86.6% of their frequencies, and would be 5.4% without four-phonon scattering. Four-phonon collisions make 82% of the scattering of those that carry the heat.", "Half of the heat is carried by phonons below 49 cm⁻¹, and nine tenths below 504, in a spectrum that reaches 3559 and whose widest gap runs from 2228 to 3427. Half is carried by free paths of over 0.13 nm, in modes that hold 1.8% of the heat capacity. Half is carried by phonons that are faster than 1.2 km/s, and half by those that live longer than 0.12 ps. These medians follow whichever modes still carry the heat, so more scattering can raise them. Those figures are of the mean over directions. In the worst one, half of the heat is carried by modes that hold 0.19% of the heat capacity, and the carriers' velocities have a median component that way of 0.95 km/s, and their lifetimes a median of 0.17 ps. In the best, those are 1.4%, 1.2 km/s and 0.12 ps.", "By frequency, in steps of 100 cm⁻¹ from zero, the shares of the heat are 67, 1, 2, 2, 16 and 12%. By branch, counted from the lowest at each wavevector, the first 6 carry 12, 25, 4, 1, 3 and 1%, and the other 108 together 54%.", "These are the 8 modes with the largest shares of the heat on this mesh of 126 wavevectors, each with its number of equivalent wavevectors, its frequency, speed and lifetime, and their joint share: branch 2 at q = (0, 0, 1/7), ×2, 14 cm⁻¹, 1.5 km/s, 1.9 ps, 6.8%; branch 2 at q = (1/3, 0, 0), ×2, 15 cm⁻¹, 2.0 km/s, 0.85 ps, 4.4%; branch 2 at q = (1/3, 0, −1/7), ×2, 15 cm⁻¹, 2.8 km/s, 0.33 ps, 4.1%; branch 1 at q = (0, 0, 1/7), ×2, 9 cm⁻¹, 1.1 km/s, 1.6 ps, 3.3%; branch 2 at q = (0, 1/3, 0), ×2, 21 cm⁻¹, 1.4 km/s, 0.48 ps, 2.3%; branch 2 at q = (1/3, 1/3, −1/7), ×4, 17 cm⁻¹, 2.3 km/s, 0.12 ps, 2.2%; branch 1 at q = (0, 1/3, 0), ×2, 10 cm⁻¹, 1.0 km/s, 0.52 ps, 1.4%; branch 1 at q = (0, 1/3, 1/7), ×4, 20 cm⁻¹, 1.2 km/s, 0.26 ps, 1.3%. The modes nearest Γ also stand for the longer waves that the mesh misses, so their shares, and those of the lowest frequencies, depend on the mesh. The four-phonon rates are sampled at random, so the lifetime and share of a mode that is scattered mostly that way can be far off.", "It would be 26% higher without four-phonon scattering, the same with one isotope of each element, and the same by relaxation times. Tunnelling between modes gives 99% of it, or 1.8 W/(m K), which is left out of the shares of the heat above. In grains of 100 nm, whose walls scatter every phonon, it is 1.82 W/(m K), or 100% as much. That includes 1.8 W/(m K) of tunnelling, which was calculated again with the walls' scattering added to the modes' widths. Of the heat in those grains, tunnelling aside, half is carried below 49 cm⁻¹ and nine tenths below 504, and the lowest three branches carry 41%. With tunnelling, the conductivity within such a grain is 2.24 W/(m K) along a, 1.14 along b and 1.62 along c. Tunnelling isn't calculated again for the mean values without four-phonon scattering and with one isotope of each element, but is held at 1.8 W/(m K).", "By the fitted force constants, the lowest optical mode at Γ is 33 cm⁻¹, moving the atoms mostly along b, with 87% of its kinetic energy on Au (87% on Au2); and the lowest mode of the waves that double the cell, at q = (1/2, 1/2, 0), is 16 cm⁻¹, with 73% of its kinetic energy on Au (41% on Au1 and 32% on Au2) and 11% on N. Under 40 cm⁻¹ the fit can be off by tens of cm⁻¹, and can hide a weak instability. A mode can be low because its atoms are heavy, so these shares needn't show which atom is held most loosely.", "At 600 K its phonons are strongly damped. Heat then also shifts their frequencies, which is left out, and can change the value by a third or more. The widths and the four-phonon share may be too high, and the conductivity too low, since the crystal has stiff bonds, with phonons up to 3559 cm⁻¹, and where such bonds swing, as in a molecular ion, this method can overstate four-phonon scattering. Hydrogen's zero-point motion is large, and its effect on the force constants is left out. In our test, r²SCAN gave LiH 1.5 times its measured conductivity, and NaH 3 times a pressed pellet's.", "In its harmonic spectrum, by frozen waves, a mode at Γ or on the zone's boundary is too soft, beside the calculation's noise, to be sure of its frequency or that it's real.", "The remaining notes are on the crystal's structure and ground state.", "Its volume ends 5% smaller than in the measured structure from which it began.", "The magnetic order is undecided, since the lowest states are too close to rank with confidence.", "The gap depends on the order: in r²SCAN+rVV10 and on the same k-points, another state, with a net moment of 2.0 μB per formula unit, has a gap that is 0.06 eV narrower."]}, "run_times": {"this_property": ["Drawing of randomly displaced supercells: 5 s on 4 vCPUs (AMD EPYC).", "r²SCAN+rVV10 single point, 74 runs (spin-polarised): from 12 s (114 atoms, 3 k-points) to 3.5 min (190 atoms, 12 k-points) on 16 vCPUs, summing to 62 min.", "PBEsol+U single point, 2 runs (38 atoms, spin-polarised): 19 s (72 k-points) and 24 s (24 k-points) on 16 vCPUs.", "PBEsol+U relaxation (38 atoms, 24 k-points, spin-polarised, 8 steps): 16 s on 16 vCPUs (AMD EPYC).", "PBEsol+U single point with band energies, 2 runs (38 atoms, 72 k-points, spin-polarised): 20 s (bands at 22 k-points) and 29 s (bands at 55 k-points) on 16 vCPUs (AMD EPYC).", "PBEsol+U DFPT permittivity and Born charges with their ground state (38 atoms, 36 k-points, 80-point k-mesh for the density and further k-points of its own for the field's response, spin-polarised): 7.7 min on 16 vCPUs (AMD EPYC).", "phono3py and FourPhonon, phonon Boltzmann transport with three-phonon scattering and randomly sampled four-phonon processes, after a fit of force constants to given forces (38 atoms, 126 three-phonon q-points): 17 min on 16 vCPUs (Intel Xeon).", "Together these used 24 vCPU-hours."]}}